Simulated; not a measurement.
{"formula": "InTe", "space_group": "Fm-3m", "property": "relaxed structure and ground state", "method": {"name": "RPBE", "program": "dft", "in_general": "The crystal is relaxed with density functional theory in a plane-wave PAW code, using RPBE, a GGA functional, with spin. DFT starts from a learned potential's guess (PET-MAD or PET-OMat) where that lies near the starting structure, and from the starting structure too where the guess goes far. A few collinear magnetic orders are tried wherever a moment survives, and the relaxation keeps the starting symmetry unless such an order lowers it. All this is at 0 K, for perfectly ordered crystals, without zero-point energy, spin–orbit coupling, a Hubbard U or long-range dispersion forces."}, "values": {"volume_Å3_per_atom": 32.37, "density_g_per_cm3": 6.22, "formation_energy_eV_per_atom": -0.278, "band_gap_eV": 0.0, "magnetic_order": "none"}, "structure": {"cell": {"a": 6.374}, "sites": [["In", "4a", 0, 0, 0], ["Te", "4b", 0.5, 0.5, 0.5]], "relaxed_in": "RPBE", "starting_structure": "a measured one from the Crystallography Open Database", "before_relaxation": {"space_group": "Fm-3m", "cell": {"a": 6.16}, "sites": [["In", "4a", 0, 0, 0], ["Te", "4b", 0.5, 0.5, 0.5]]}}, "measured": ["Measured at an unlisted temperature: a = 6.160 Å (Science 147, 1569, 1965; COD 1539306). That crystal was made under high pressure. The relaxed volume is 10.8% larger."], "notes_on_the_results": {"notes": ["Relaxed InTe: space group Fm-3m, 2 atoms in the primitive cell, 32.37 Å³ per atom, 6.22 g/cm³", "Neighbours: In has 6 Te at 3.19 Å [InTe₆ octahedron]. Te has 6 In at 3.19 Å.", "Formation energy: −0.278 eV per atom, from tetragonal In (space group I4/mmm) and trigonal Te (space group P3_121).", "Magnetism: no moments survive from a start with parallel spins. The first, coarse run had moments, which died in the relaxation.", "Band gap (RPBE): none, so it is a metal. The density of states at the Fermi level, averaged over about 0.1 eV, is 0.53 per eV per atom."]}, "run_times": {"this_calculation": ["RPBE single point, 3 runs (2 atoms): from 3 s (5×5×5 k-mesh, spin-polarised) to 4 s (1,024 k-points, light settings) on 4 vCPUs (AMD EPYC), summing to 11 s.", "RPBE relaxation, 3 runs (2 atoms): from 7 s to 9 s (both of those: 12×12×12 k-mesh, spin-polarised, 5 steps) on 4 vCPUs, summing to 23 s.", "RPBE single point with band energies (2 atoms, 9×9×9 k-mesh, bands at 132 k-points): 6 s on 4 vCPUs (AMD EPYC).", "Together these used 2.7 vCPU-minutes."]}}